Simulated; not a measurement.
{"formula": "AgTaO3", "space_group": "R3c", "property": "relaxed structure and ground state", "method": {"name": "LAK", "program": "VASP 6.6.1", "in_general": "The crystal is relaxed with density functional theory in VASP, a plane-wave PAW code, using LAK, a meta-GGA functional, with spin. DFT starts from a learned potential's guess (PET-MAD or PET-OMat) where that lies near the starting structure, and from the starting structure too where the guess goes far. A few collinear magnetic orders are tried wherever a moment survives, and the relaxation keeps the starting symmetry unless such an order lowers it. All this is at 0 K, for perfectly ordered crystals, without zero-point energy, spin–orbit coupling, a Hubbard U or long-range dispersion forces. VASP gives the energies, forces and stresses, and our own optimiser moves the atoms and the cell, with the stress corrected for the finite cutoff."}, "structure": {"cell": {"a": 5.59, "c": 13.833}, "sites": [["Ag", "6a", 0, 0, 0], ["Ta", "6a", 0, 0, 0.2515], ["O", "18b", -0.0005, 0.453, 0.4961]], "relaxed_in": "LAK", "starting_structure": "a measured one from the Crystallography Open Database", "before_relaxation": {"space_group": "R3c", "cell": {"a": 5.528, "c": 13.716}, "sites": [["Ag", "6a", 0, 0, 0], ["Ta", "6a", 0, 0, 0.2492], ["O", "18b", 0.0097, 0.4499, 0.4982]]}}, "values": {"volume_Å3_per_atom": 12.48, "density_g_per_cm3": 8.97, "formation_energy_eV_per_atom": -2.372, "band_gap_eV": 2.8, "least_direct_gap_eV": 2.86, "magnetic_order": "none"}, "measured": ["Measured at an unlisted temperature: a = 5.528 Å and c = 13.716 Å (Zeitschrift für Kristallographie 177, 53, 1986; COD 8103400). The relaxed volume is 3.1% larger. In the measured cell, the relaxed fractional coordinates put every atom within 0.07 Å of its measured place."], "notes_on_the_results": {"notes": ["Relaxed AgTaO₃: space group R3c, 10 atoms in the primitive cell, 12.48 Å³ per atom, 8.97 g/cm³", "Neighbours: Ag has 9 O (3 at 2.53, 3 at 2.78 and 3 at 2.87 Å) [3 more O at 3.06 Å]. Ta has 6 O (3 at 1.96 and 3 at 2.04 Å) [TaO₆ octahedron]. O has 2 Ta at 1.96 and 2.04 Å (165° apart) and 3 Ag (1 at 2.53, 1 at 2.78 and 1 at 2.87 Å). The shortest Ag–Ta distance is 3.42 Å, Ag–Ag 3.97 Å and Ta–Ta 3.97 Å.", "Formation energy: −2.372 eV per atom, from fcc Ag (space group Fm-3m), bcc Ta (space group Im-3m) and O₂ molecules.", "Magnetism: no moments survive from a start with parallel spins.", "Band gap (LAK): 2.80 eV, indirect, from a point near k = (0.45, 0, 0.87) to the zone-boundary point k = (0, 0.5, 1). The least direct gap is 2.86 eV, at the zone-boundary point k = (0, 0.5, 1). Here k is in the reciprocal axes of the conventional cell."]}, "run_times": {"this_calculation": ["VASP, LAK single point (10 atoms, 50 k-points, spin-polarised, light settings): 1.9 min on 4 vCPUs (Intel Xeon).", "The learned potential PET-OMat, finite-difference Hessian to precondition DFT's relaxation, 2 runs (10 atoms): 11 s each on 4 vCPUs (AMD EPYC).", "VASP, LAK relaxation (10 atoms, 50 k-points, 8 steps): 7.5 min on 4 vCPUs (Intel Xeon).", "VASP, LAK relaxation (10 atoms, 196 k-points, 3 steps): 2.5 min on 16 vCPUs (AMD EPYC).", "VASP, LAK single point with band energies (10 atoms, 4×4×4 k-mesh, bands at 98 k-points): 6.5 min on 4 vCPUs (Intel Xeon).", "Together these used 1.8 vCPU-hours."]}}